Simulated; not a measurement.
{"formula": "Ba5In4Sb6", "space_group": "Pmmn", "property": "electric field gradients and quadrupole couplings", "method": {"name": "r²SCAN+rVV10", "program": "dft", "known_error": "In our tests on 74 crystals, 83 quadrupole couplings of various elements lay typically 10% from the measured ones, and within 25% four times in five, though small ones can be far off."}, "notes": ["The gradients are for atoms at rest. Vzz is the tensor's principal value of largest size. A coupling is the size of eQVzz/h, for the isotope's tabulated quadrupole moment Q (Stone, IAEA, INDC(NDS)-0833, 2021). A site's number counts its element's sites in the structure's order.", "Spin–orbit coupling is left out, which can move the gradients at and beside In and Sb. In our tests it moved some heavy elements' by next to nothing, and Bi's in Bi₂Se₃ by over half.", "The remaining notes are on the crystal's structure and ground state.", "Without spin–orbit coupling, a narrow gap in r²SCAN+rVV10 of a compound of Sb, Te, Hg or Tl can be too wide as well as too narrow."], "caution": "Some of these results are doubtful; see the notes after them.", "values": {"sites": {"Ba1": {"Vzz_1e21_V_per_m2": -6.35, "asymmetry": 0.13, "isotope": "137Ba", "quadrupole_coupling_size_MHz": 36.2, "highest_NQR_line_MHz": 18.2}, "Ba2": {"Vzz_1e21_V_per_m2": 8.6, "asymmetry": 0.19, "isotope": "137Ba", "quadrupole_coupling_size_MHz": 49.1, "highest_NQR_line_MHz": 24.7}, "Ba3": {"Vzz_1e21_V_per_m2": -4.69, "asymmetry": 0.28, "isotope": "137Ba", "quadrupole_coupling_size_MHz": 26.8, "highest_NQR_line_MHz": 13.6}, "Ba4": {"Vzz_1e21_V_per_m2": 9.56, "asymmetry": 0.48, "isotope": "137Ba", "quadrupole_coupling_size_MHz": 54.6, "highest_NQR_line_MHz": 28.3}, "Ba5": {"Vzz_1e21_V_per_m2": 2.72, "asymmetry": 0.87, "isotope": "137Ba", "quadrupole_coupling_size_MHz": 15.5, "highest_NQR_line_MHz": 8.68}, "In1": {"Vzz_1e21_V_per_m2": 10.6, "asymmetry": 0.15, "isotope": "115In", "quadrupole_coupling_size_MHz": 198, "highest_NQR_line_MHz": 33.0}, "In2": {"Vzz_1e21_V_per_m2": -10.1, "asymmetry": 0.67, "isotope": "115In", "quadrupole_coupling_size_MHz": 189, "highest_NQR_line_MHz": 30.4}, "Sb1": {"Vzz_1e21_V_per_m2": -23.1, "asymmetry": 0.54, "Vzz_axis": "at 86° to its shortest bond (to In)", "isotope": "121Sb", "quadrupole_coupling_size_MHz": 303, "highest_NQR_line_MHz": 86.6}, "Sb2": {"Vzz_1e21_V_per_m2": -21.6, "asymmetry": 0.91, "Vzz_axis": "at 90° to its shortest bond (to In)", "isotope": "121Sb", "quadrupole_coupling_size_MHz": 284, "highest_NQR_line_MHz": 76.3}, "Sb3": {"Vzz_1e21_V_per_m2": -21.5, "asymmetry": 0.6, "Vzz_axis": "at 88° to its shortest bond (to In)", "isotope": "121Sb", "quadrupole_coupling_size_MHz": 283, "highest_NQR_line_MHz": 79.9}, "Sb4": {"Vzz_1e21_V_per_m2": -23.9, "asymmetry": 0.82, "Vzz_axis": "at 87° to its shortest bond (to In)", "isotope": "121Sb", "quadrupole_coupling_size_MHz": 314, "highest_NQR_line_MHz": 85.7}}}, "structure": {"origin_choice": 2, "cell": {"a": 14.35, "b": 18.44, "c": 8.311}, "sites": [["Ba", "2a", 0.25, 0.25, 0.0721], ["Ba", "2b", 0.25, 0.75, 0.7067], ["Ba", "4e", 0.25, 0.0022, 0.7392], ["Ba", "4f", 0.6004, 0.25, 0.736], ["Ba", "8g", 0.0867, 0.5007, 0.2401], ["In", "8g", 0.0654, 0.6691, 0.8982], ["In", "8g", 0.0954, 0.1722, 0.5667], ["Sb", "4e", 0.25, 0.1167, 0.398], ["Sb", "4e", 0.25, 0.6256, 0.0561], ["Sb", "8g", 0.0782, 0.6172, 0.5766], ["Sb", "8g", 0.0855, 0.1206, 0.9057]], "relaxed_in": "r²SCAN+rVV10", "starting_structure": "a measured one from the Crystallography Open Database"}, "ground_state": {"method": "r²SCAN+rVV10", "program": "dft", "energy_above_hull_meV_per_atom": 0, "magnetic_order": "none"}, "notes_on_the_results": {"notes": ["By Löwdin's projections, Sb1's p orbital along the axis of Vzz holds 1.44 electrons, and the two across it 1.16 each on average; Sb2's p orbital along the axis of Vzz holds 1.41 electrons, and the two across it 1.18 each on average; Sb4's p orbital along the axis of Vzz holds 1.44 electrons, and the two across it 1.16 each on average. These counts move charge from anions to cations, so they compare only between sites with like neighbours, and to about 0.03 electron. In our tests such counts followed large changes of a gradient, but not always those of about 10%.", "Where the asymmetry is near 1, Vzz's sign and axis say little."]}, "run_times": {"this_property": ["r²SCAN+rVV10 single point with electric field gradients (60 atoms, 24 k-points): 3.0 min on 16 vCPUs (Intel Xeon).", "r²SCAN+rVV10 single point (60 atoms, 24 k-points): 4.9 min on 16 vCPUs (Intel Xeon).", "Together these used 2.1 vCPU-hours."]}}